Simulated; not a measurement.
{"material": "amorphous Al₁O₁.₂₉N₀.₁₄ on GaN", "family": "amorphous insulators on GaN and silicon carbide", "design": {"channel": "GaN", "host": "Al", "guest": null, "share": 0.4, "nitrogen": 0.1}, "what": "one cell of amorphous Al₁O₁.₂₉N₀.₁₄", "formula": "Al51N7O66", "method": "Quenched from the melt with the learned potential PET-MAD, which also gave the vibrations, and relaxed with its cell in r²SCAN (our DFT code). The gap with vibrations is from one snapshot, so its difference from the gap at rest is noisy. A gap is at Γ. It passes over one filled level for every 20 anions, and up to as many empty ones that are spread over fewer than ten atoms. Our DFT code is version 0.2.0, and VASP is version 6.6.1, in our patched build r10. PET-MAD gives forces in two ways, as the gradient of its energy and by a quicker direct prediction, which needn't agree with it. This cell was quenched with the gradient, and the glasses in the method's own check against measurements with the direct forces. The optical permittivity is from r²SCAN in VASP.", "check_against_measurements": {"summary": "Barriers for holes were compared with 18 photoemission values from three groups, mostly of simple oxides on GaN. A change of insulator within one group's values was 0.63 eV off, against 1.03 eV for predicting no change, but among the metal oxides alone it was hardly better than predicting no change. Barriers for electrons failed the same check (1.6 eV off, no better than no change), and oxynitrides, the interface's own dipole and the other properties are unchecked.", "properties": {"barrier for holes": {"bar": "missed, with an error in a change of 0.63 eV, where 0.5 was allowed and predicting no change gives 1.03", "least_change_taken_as_resolved": "0.65 eV"}}, "failed": {"barrier for electrons": "an error in a change of 1.63 eV, against a bar of 0.50 and 1.60 for predicting no change"}}, "known_limit": "Against 12 measured cases on GaN and SiC, ten of this method's conduction edges were within about 0.8 eV, as often high as low. MgO's was about 3 eV too low, and that of an oxide of Al and Ti 1.5 eV too high. So a change in the barrier for electrons between insulators was no better than predicting none.", "caveats": ["By our own rule, a cell is partly crystallised if its cations' strongest Bragg peak is over half a perfect crystal's. Glassy ones have 0.15 to 0.4 of it, and some lie between.", "The hybrid's gaps of these glasses can miss those of real films by about 2 eV either way. Silica's is 9.9 eV against a measured 8.9 (Afanas'ev and Stesmans, 2000), and MgO's barriers on GaN are 2.3 eV for holes and 0.1 for electrons, against a measured 1.2 and 2.8 (Supardan and colleagues, 2019)."], "quench_ps": 13.8, "partly_crystallised": false, "density_g_cm3": 3.168, "optical_permittivity_zz": 2.949, "gap_ev": {"r2scan": 4.39, "hse06": 5.387, "dielectric_dependent_pbe0": 6.979, "dielectric_dependent_pbe0_with_vibrations": 6.553}, "cations": {"Al": {"anions_around": 4.529, "median_bond_angstrom": 1.83}}, "largest_force_left_ev_angstrom": 0.013, "structure_from_learned_potential": {"lattice_angstrom": [[10.992, 0.0, 0.0], [0.0, 10.992, 0.0], [0.0, 0.0, 10.992]], "sites_fractional": [["O", 0.1508, 0.2568, 0.0512], ["Al", 0.5003, 0.6232, 0.2911], ["N", 0.7405, 0.7397, 0.4355], ["Al", 0.1234, 0.2469, 0.219], ["Al", 0.0496, 0.5751, 0.4948], ["Al", 0.6348, 0.2137, 0.657], ["Al", 0.4286, 0.8242, 0.5063], ["O", 0.1363, 0.5784, 0.1563], ["O", 0.3764, 0.4217, 0.4832], ["O", 0.1151, 0.0881, 0.603], ["Al", 0.2595, 0.6864, 0.1225], ["Al", 0.5978, 0.2562, 0.1945], ["Al", 0.8536, 0.2653, 0.1071], ["Al", 0.0489, 0.8202, 0.8714], ["O", 0.3652, 0.5797, 0.2109], ["O", 0.0846, 0.2558, 0.797], ["Al", 0.869, 0.4236, 0.6143], ["O", 0.749, 0.1782, 0.1945], ["Al", 0.8967, 0.2205, 0.7828], ["O", 0.2448, 0.6448, 0.9645], ["O", 0.3665, 0.173, 0.4768], ["Al", 0.9044, 0.62, 0.744], ["Al", 0.5328, 0.3856, 0.4626], ["Al", 0.1818, 0.0986, 0.0383], ["Al", 0.4733, 0.106, 0.3573], ["Al", 0.4702, 0.7212, 0.7143], ["Al", 0.488, 0.111, 0.0347], ["Al", 0.6685, 0.7332, 0.0927], ["O", 0.3455, 0.0027, 0.3062], ["O", 0.001, 0.7261, 0.4924], ["O", 0.1395, 0.0802, 0.1894], ["O", 0.8115, 0.4552, 0.4697], ["Al", 0.1903, 0.0331, 0.3323], ["O", 0.917, 0.9594, 0.1106], ["O", 0.3905, 0.7975, 0.0889], ["O", 0.0915, 0.0252, 0.9306], ["O", 0.1055, 0.8907, 0.7313], ["Al", 0.0862, 0.5947, 0.9799], ["O", 0.6647, 0.879, 0.1832], ["N", 0.2467, 0.3573, 0.2687], ["N", 0.5567, 0.8359, 0.6142], ["O", 0.8261, 0.4917, 0.2558], ["Al", 0.1377, 0.4005, 0.712], ["Al", 0.1538, 0.9307, 0.5834], ["Al", 0.844, 0.5235, 0.0993], ["Al", 0.3758, 0.9879, 0.861], ["O", 0.0323, 0.4568, 0.384], ["Al", 0.6618, 0.9497, 0.8903], ["O", 0.5655, 0.9883, 0.4278], ["O", 0.27, 0.4973, 0.6993], ["O", 0.1451, 0.4544, 0.8764], ["O", 0.5066, 0.1176, 0.1936], ["O", 0.7295, 0.232, 0.7837], ["O", 0.5588, 0.259, 0.3624], ["O", 0.3192, 0.9372, 0.5639], ["Al", 0.1086, 0.0804, 0.7706], ["O", 0.599, 0.6172, 0.6659], ["Al", 0.8664, 0.9193, 0.7121], ["Al", 0.6989, 0.3026, 0.9255], ["Al", 0.1653, 0.5052, 0.296], ["O", 0.0142, 0.5115, 0.6388], ["O", 0.5844, 0.2362, 0.0188], ["O", 0.1619, 0.3271, 0.5633], ["O", 0.9362, 0.0676, 0.7657], ["O", 0.5951, 0.4176, 0.8708], ["O", 0.5578, 0.6192, 0.0345], ["Al", 0.2691, 0.301, 0.4365], ["O", 0.438, 0.6165, 0.8359], ["O", 0.7122, 0.9667, 0.7382], ["O", 0.1454, 0.1827, 0.386], ["O", 0.5244, 0.0319, 0.9011], ["O", 0.9278, 0.2785, 0.6338], ["O", 0.9736, 0.7827, 0.2823], ["Al", 0.9466, 0.8015, 0.1261], ["O", 0.0675, 0.7687, 0.0277], ["O", 0.3676, 0.4363, 0.9941], ["O", 0.333, 0.0633, 0.0049], ["Al", 0.6137, 0.9896, 0.6006], ["Al", 0.4665, 0.7363, 0.9533], ["O", 0.4005, 0.8347, 0.8304], ["O", 0.5776, 0.5237, 0.3989], ["Al", 0.8296, 0.0778, 0.4563], ["O", 0.6197, 0.8079, 0.9495], ["O", 0.5113, 0.1072, 0.6604], ["N", 0.1986, 0.6109, 0.4275], ["O", 0.6483, 0.6511, 0.2336], ["Al", 0.9119, 0.0297, 0.9539], ["Al", 0.7698, 0.0073, 0.1684], ["Al", 0.0523, 0.3355, 0.9498], ["O", 0.9009, 0.8816, 0.8733], ["Al", 0.8859, 0.8265, 0.4226], ["Al", 0.3558, 0.4246, 0.1588], ["Al", 0.6898, 0.7327, 0.5973], ["Al", 0.5281, 0.466, 0.0087], ["O", 0.3699, 0.6947, 0.589], ["N", 0.8051, 0.4887, 0.7482], ["O", 0.2844, 0.0777, 0.7617], ["Al", 0.0468, 0.2149, 0.5246], ["Al", 0.3025, 0.528, 0.8665], ["O", 0.7472, 0.0325, 0.9957], ["O", 0.8902, 0.9481, 0.5452], ["Al", 0.3065, 0.5553, 0.5488], ["O", 0.1281, 0.9156, 0.4247], ["N", 0.9055, 0.2252, 0.9562], ["O", 0.9135, 0.2122, 0.4222], ["Al", 0.642, 0.4806, 0.731], ["O", 0.829, 0.6869, 0.0804], ["Al", 0.1188, 0.7612, 0.363], ["Al", 0.7311, 0.5791, 0.3615], ["O", 0.0231, 0.6634, 0.8371], ["O", 0.9733, 0.478, 0.0155], ["O", 0.9688, 0.3004, 0.212], ["Al", 0.373, 0.857, 0.24], ["O", 0.754, 0.3917, 0.0565], ["O", 0.517, 0.3974, 0.1641], ["Al", 0.6339, 0.8496, 0.3443], ["Al", 0.9001, 0.3732, 0.348], ["Al", 0.3574, 0.0879, 0.6149], ["O", 0.2236, 0.7952, 0.2424], ["N", 0.4715, 0.7798, 0.3492], ["O", 0.8292, 0.7506, 0.6839], ["O", 0.7129, 0.1203, 0.5546], ["O", 0.5967, 0.363, 0.6136], ["O", 0.8037, 0.9736, 0.3361]]}, "structure_after_r2scan": {"lattice_angstrom": [[11.255, 0.121, 0.052], [0.121, 10.785, 0.047], [0.052, 0.047, 10.926]], "sites_fractional": [["O", 0.1478, 0.2559, 0.0519], ["Al", 0.5015, 0.6148, 0.2828], ["N", 0.7399, 0.7399, 0.4363], ["Al", 0.1225, 0.2455, 0.2196], ["Al", 0.0487, 0.5748, 0.4967], ["Al", 0.637, 0.2108, 0.6592], ["Al", 0.4314, 0.8223, 0.5046], ["O", 0.1395, 0.5754, 0.154], ["O", 0.3759, 0.4208, 0.483], ["O", 0.1135, 0.0863, 0.6047], ["Al", 0.2564, 0.6879, 0.1192], ["Al", 0.5961, 0.2564, 0.1976], ["Al", 0.8544, 0.2655, 0.1097], ["Al", 0.0513, 0.82, 0.8704], ["O", 0.3633, 0.5806, 0.2087], ["O", 0.0835, 0.2563, 0.7976], ["Al", 0.8718, 0.4246, 0.6152], ["O", 0.7468, 0.181, 0.195], ["Al", 0.8955, 0.2228, 0.7833], ["O", 0.2411, 0.6475, 0.9606], ["O", 0.3654, 0.1715, 0.4753], ["Al", 0.9029, 0.6192, 0.7494], ["Al", 0.5302, 0.3833, 0.4652], ["Al", 0.181, 0.0953, 0.0378], ["Al", 0.4709, 0.1038, 0.3562], ["Al", 0.4725, 0.7195, 0.7146], ["Al", 0.483, 0.1191, 0.0344], ["Al", 0.6691, 0.7368, 0.0915], ["O", 0.3453, 0.002, 0.3064], ["O", 0.997, 0.7266, 0.4908], ["O", 0.1409, 0.0754, 0.1902], ["O", 0.8139, 0.4578, 0.4713], ["Al", 0.1927, 0.0303, 0.3333], ["O", 0.9149, 0.9635, 0.1076], ["O", 0.3851, 0.7989, 0.0861], ["O", 0.0931, 0.022, 0.9302], ["O", 0.1157, 0.8879, 0.7339], ["Al", 0.0878, 0.5925, 0.9799], ["O", 0.6668, 0.8834, 0.1837], ["N", 0.2464, 0.3548, 0.2684], ["N", 0.5559, 0.8354, 0.6125], ["O", 0.8256, 0.4928, 0.2551], ["Al", 0.1389, 0.401, 0.7144], ["Al", 0.1626, 0.9295, 0.586], ["Al", 0.8444, 0.5249, 0.0972], ["Al", 0.3778, 0.9927, 0.8615], ["O", 0.0321, 0.4574, 0.3829], ["Al", 0.6583, 0.9559, 0.8891], ["O", 0.5658, 0.9843, 0.4225], ["O", 0.2686, 0.4971, 0.7009], ["O", 0.1474, 0.4528, 0.8801], ["O", 0.5019, 0.1212, 0.193], ["O", 0.7311, 0.2308, 0.7845], ["O", 0.556, 0.2559, 0.3644], ["O", 0.3227, 0.937, 0.5632], ["Al", 0.1078, 0.0794, 0.7708], ["O", 0.6023, 0.6168, 0.6706], ["Al", 0.862, 0.9198, 0.7121], ["Al", 0.7006, 0.3012, 0.9286], ["Al", 0.1642, 0.5046, 0.2967], ["O", 0.0129, 0.5103, 0.6416], ["O", 0.5841, 0.2407, 0.0217], ["O", 0.162, 0.3281, 0.5636], ["O", 0.9363, 0.067, 0.7673], ["O", 0.5984, 0.4185, 0.8721], ["O", 0.5574, 0.6201, 0.0394], ["Al", 0.2683, 0.3006, 0.4371], ["O", 0.4373, 0.6148, 0.8395], ["O", 0.7096, 0.9684, 0.7359], ["O", 0.1457, 0.1823, 0.3865], ["O", 0.5221, 0.0397, 0.9006], ["O", 0.9301, 0.2767, 0.6335], ["O", 0.9741, 0.7835, 0.2804], ["Al", 0.9449, 0.8029, 0.1244], ["O", 0.0649, 0.7674, 0.028], ["O", 0.3696, 0.4329, 0.9938], ["O", 0.3324, 0.0692, 0.0045], ["Al", 0.6139, 0.9891, 0.5925], ["Al", 0.4686, 0.7382, 0.9544], ["O", 0.4069, 0.8378, 0.8295], ["O", 0.5801, 0.5192, 0.3963], ["Al", 0.8321, 0.0803, 0.4556], ["O", 0.6179, 0.8112, 0.9499], ["O", 0.5127, 0.1084, 0.657], ["N", 0.195, 0.6102, 0.4297], ["O", 0.6478, 0.658, 0.2366], ["Al", 0.9094, 0.0309, 0.9502], ["Al", 0.7706, 0.0092, 0.1698], ["Al", 0.0501, 0.334, 0.95], ["O", 0.904, 0.8791, 0.8713], ["Al", 0.8821, 0.8286, 0.4203], ["Al", 0.3548, 0.4233, 0.1593], ["Al", 0.6901, 0.7323, 0.5995], ["Al", 0.5258, 0.4657, 0.0074], ["O", 0.3747, 0.6914, 0.5893], ["N", 0.8073, 0.4854, 0.7519], ["O", 0.2858, 0.0811, 0.7599], ["Al", 0.0484, 0.2151, 0.5245], ["Al", 0.3025, 0.5279, 0.8666], ["O", 0.7471, 0.0344, 0.9912], ["O", 0.8872, 0.9483, 0.5468], ["Al", 0.3046, 0.5562, 0.5488], ["O", 0.1319, 0.9138, 0.4287], ["N", 0.9057, 0.2244, 0.9568], ["O", 0.9171, 0.2138, 0.423], ["Al", 0.6478, 0.4771, 0.7316], ["O", 0.8273, 0.6906, 0.0797], ["Al", 0.1146, 0.7624, 0.3628], ["Al", 0.7303, 0.5779, 0.364], ["O", 0.0225, 0.6614, 0.8363], ["O", 0.9735, 0.4789, 0.0157], ["O", 0.9688, 0.2983, 0.2119], ["Al", 0.3686, 0.8538, 0.24], ["O", 0.7564, 0.394, 0.0556], ["O", 0.5148, 0.4019, 0.1682], ["Al", 0.6273, 0.8367, 0.3394], ["Al", 0.9026, 0.3749, 0.3484], ["Al", 0.3623, 0.0877, 0.6155], ["O", 0.221, 0.7962, 0.2418], ["N", 0.4687, 0.7735, 0.3466], ["O", 0.8253, 0.7494, 0.6864], ["O", 0.7108, 0.1214, 0.5488], ["O", 0.5971, 0.363, 0.6149], ["O", 0.8137, 0.9765, 0.3339]]}, "run_times": ["r²SCAN and HSE06 on the channel's crystal in our DFT code (4 atoms): 11 s on 16 vCPUs (Intel Xeon).", "melt and quench of the insulator on the channel with PET-MAD, 10 runs (310 atoms): 730 to 1,900 s each on 16 vCPUs (AMD EPYC, Intel Xeon).", "r²SCAN relaxation of the stack in our DFT code, 10 runs (400 atoms): 279 to 540 s each on 16 vCPUs (AMD EPYC, Intel Xeon).", "melt, quench and vibrations of the glass with PET-MAD, on its energy's gradient, 6 runs (124 atoms): 2,167 to 2,810 s each on 4 vCPUs (Intel Xeon).", "r²SCAN relaxation of the glass in our DFT code, 6 runs (124 atoms): 77 to 310 s each on 16 vCPUs (AMD EPYC).", "levels of the glass in our DFT code, once with HSE06 and twice with dielectric-dependent PBE0, 6 runs (124 atoms): 127 to 286 s each on 16 vCPUs (AMD EPYC, Intel Xeon)."]}